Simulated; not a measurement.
{"formula": "K2NaHTe", "space_group": "P4/mmm", "property": "effective masses", "method": {"name": "r²SCAN+rVV10 without spin–orbit coupling or phonons, as the bare bands' conductivity masses, averaged over each edge's carriers at 300 K", "program": "The DFT code and BoltzTraP2 26.3.1", "known_error": "In our tests against HSE06 with spin–orbit coupling, r²SCAN's mean masses were 8% off for the electrons of 12 semiconductors and 13% off for the holes of nine, which were mostly too light."}, "notes": ["A carrier's mass is the harmonic mean over directions.", "The distance to the next band is the least at one k-point, among the states within 0.1 eV of the edge.", "Spin–orbit coupling on its heavy atoms can change the masses markedly.", "The remaining notes are on the crystal's structure and ground state.", "The gap in r²SCAN+rVV10 is typically 20 to 30% too narrow, by our tests.", "With spin–orbit coupling a gap in r²SCAN+rVV10 is usually too narrow, so it needn't be nearer the real one than the gap without."], "values": {"electron_mass_mₑ": 0.44, "electron_masses_by_direction_mₑ": {"in the ab plane": 0.41, "along c": 0.5}, "electron_density_of_states_mass_mₑ": 0.43, "effective_density_of_conduction_states_at_300_K_per_cm3": 7.1e+18, "conduction_bottom_at": "A", "distance_to_the_next_conduction_band_eV": 1.82, "hole_mass_mₑ": 0.99, "hole_masses_by_direction_mₑ": {"in the ab plane": 5.2, "along c": 0.38}, "hole_density_of_states_mass_mₑ": 1.9, "effective_density_of_valence_states_at_300_K_per_cm3": 6.7e+19, "valence_top_at": "Γ", "distance_to_the_next_valence_band_eV": 0.18}, "structure": {"cell": {"a": 5.225, "c": 4.961}, "sites": [["K", "2e", 0, 0.5, 0.5], ["Na", "1a", 0, 0, 0], ["H", "1b", 0, 0, 0.5], ["Te", "1c", 0.5, 0.5, 0]], "relaxed_in": "r²SCAN+rVV10", "starting_structure": "a calculated one from the Alexandria database"}, "ground_state": {"method": "r²SCAN+rVV10", "program": "dft", "energy_above_hull_meV_per_atom": 46, "magnetic_order": "none"}, "run_times": {"this_property": ["r²SCAN+rVV10 single point with band energies, 3 runs (5 atoms, 72 k-points): from 6 s (bands at 54 k-points) to 10 s (bands at 201 k-points) on 4 vCPUs (Intel Xeon), summing to 24 s.", "r²SCAN+rVV10 single point with band energies, 3 runs (5 atoms, 72 k-points): from 3 s (bands at 254 k-points) to 3 s (bands at 320 k-points) on 16 vCPUs (AMD EPYC), summing to 9 s.", "BoltzTraP2, band interpolation and Boltzmann transport (5 atoms, 4 bands, 648 irreducible k-points): 31 s on 4 vCPUs (Intel Xeon).", "Together these used 6.1 vCPU-minutes."]}}